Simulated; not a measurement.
{"formula": "KPuSn2F8", "space_group": "P-1", "property": "relaxed structure and formation energy", "method": {"name": "r²SCAN", "program": "dft", "known_error": "On layered and molecular crystals in our tests, it missed measured formation enthalpies by 0.09 eV per atom on average, and without dispersion forces made volumes 4% too large."}, "notes": ["A learned potential took the relaxation's first steps, and DFT finished it. No distortion of lower symmetry was looked for, except any that an order of spins or orbitals brings, so the crystal may be unstable against one.", "The values with spin–orbit coupling rest on a further run, with no atom moved and the spins started along c. All the others leave it out. With Pa to Cm we haven't tested the coupling's effect on the formation energy against measurement, and it can differ much between functionals and between programs.", "The hull is built from a list of measured and predicted phases of these elements, in the same method. Most of those were relaxed by a learned potential and then loosely by DFT, which in a few left the potential's cell as it was.", "In our tests the cohesive energies of Th to Cm missed by up to 1 eV per atom.", "The density takes Pu's mass number as 244.", "A label such as F1 counts that element's sites, in the structure's order.", "Our list of phases has no other structure of this formula, so none was compared.", "A partly filled 5f shell has several states in r²SCAN, and a calculation can end in one that is up to 0.1 eV per atom above the lowest, with another gap and another ranking of the magnetic orders.", "The moments on plutonium are the spins alone, without the orbital moment, which opposes the spin and is usually as large or larger. The real moments on plutonium, and their order, may be quite different, or they may vanish. With five 5f electrons plutonium's real moment is about 1 μB at most, and with six it is zero, so a larger spin here doesn't mean a larger real moment.", "Plutonium has no stable isotope, so this crystal is radioactive.", "With spin–orbit coupling a gap in r²SCAN is usually too narrow, so it needn't be nearer the real one than the gap without.", "r²SCAN can choose the wrong magnetic order, or give one to a crystal that really has none."], "caution": "Some of these results are doubtful; see the notes after them.", "structure": {"cell": {"a": 4.252, "b": 6.186, "c": 8.233, "alpha": 85.93, "beta": 89.59, "gamma": 90.14}, "sites": [["K", "1a", 0, 0, 0], ["Pu", "1b", 0, 0, 0.5], ["Sn", "2i", 0.4958, 0.4625, 0.2464], ["F", "2i", 0.0049, 0.3017, 0.2765], ["F", "2i", 0.0051, 0.7982, 0.2887], ["F", "2i", 0.4971, 0.7329, 0.9452], ["F", "2i", 0.4984, 0.8178, 0.5718]], "relaxed_in": "r²SCAN", "before_relaxation": {"source": "a calculated one from the Alexandria database", "left_out_as_compressed": true, "compared_with": "the relaxed cell, which is over 3% larger"}}, "values": {"formation_energy_eV_per_atom": -3.065, "energy_above_hull_meV_per_atom": 73, "cohesive_energy_eV_per_atom": 4.54, "band_gap_eV": 1.24, "gap_is_direct": false, "least_direct_gap_eV": 1.26, "density_g_per_cm3": 5.17, "volume_Å3_per_atom": 18.0, "magnetic_order": "ferromagnetic", "kind_of_order_is_decided_in_this_method": false, "net_moment_μB_per_formula_unit": 5.0, "formation_energy_with_spin_orbit_eV_per_atom": -3.047, "band_gap_with_spin_orbit_eV": 0.98, "dimensions_of_bonding": 2, "is_polar": false, "nearest_neighbours_Å": {"Sn–F": 2.05, "Pu–F": 2.21, "K–F": 2.61}, "neighbours": {"K": "8 F at 2.61 to 3.04 Å", "Pu": "8 F (2 at 2.21, 4 at 2.46 and 2 at 2.53 Å) [distorted PuF₈ hexagonal bipyramid]", "Sn": "4 F at 2.05 to 2.39 Å [SnF₄, all to one side, with angles of 67 to 129°]", "F1": "2 Sn at 2.31 and 2.39 Å, 1 Pu at 2.53 Å and 1 K at 3.04 Å", "F2": "1 Pu at 2.21 Å and 1 K at 2.61 Å", "F3": "1 Sn at 2.05 Å and 2 K at 2.74 and 2.76 Å", "F4": "1 Sn at 2.21 Å and 2 Pu at 2.46 Å"}, "lowest_mixture_of_other_formulas": [{"formula": "KSn2F5", "space_group": "P1", "share_of_atoms": 0.667, "formation_energy_eV_per_atom": -2.61, "structure_is_from": "the Materials Project"}, {"formula": "PuF3", "space_group": "P6_3cm", "share_of_atoms": 0.333, "formation_energy_eV_per_atom": -4.194, "structure_is_by_analogy": true}], "energy_above_that_mixture_meV_per_atom": 73}, "notes_on_the_results": {"notes": ["Another state ties with parallel spins, which are shown by convention.", "The lowest orders that were compared lie within 1 meV per magnetic atom of each other, so in this method the crystal would order only below about 10 K, if at all, unless other pairs of spins couple more strongly.", "The crystal's relaxation moved far from the starting structure.", "The crystal's structure is within 0.1 Å of space group P2/m.", "Through its 8 F, Pu shares edges with 2 Pu and 4 Sn. Through its 4 F, Sn shares edges with 2 Pu, and corners with 2 Sn (Sn–F–Sn 129°). That count leaves out K.", "The strongest bonds, judged by their lengths, form layers, and the shortest contact between those is Sn–F at 2.89 Å.", "The formation energy is relative to bcc K, distorted δ-Pu (not its usual form, antiferromagnetic in r²SCAN, unlike the real metal), grey Sn and F₂ molecules.", "The magnetic order is undecided, since the lowest states are too close to rank with confidence.", "The gap depends on the order: in r²SCAN and on the same k-points, another state, with opposed spins and no net moment, has a gap that is 0.07 eV wider.", "The band gap is indirect, from the zone-boundary point k = (0.5, 0, 0) to the zone-boundary point k = (0, 0.5, 0). Both edges of the gap belong to the majority spin. The least direct gap within one spin lies at the zone-boundary point k = (0, 0.5, 0). r²SCAN puts the filled 5f levels of plutonium too high and the empty ones too low, so the real gap may be much wider than r²SCAN's, as it was by 1.5 to 2 eV in our tests of three dioxides. Here k is in the reciprocal axes of the conventional cell."]}, "run_times": {"relaxation_and_ground_state": ["The learned potential PET-OMat, first guess at the structure, which DFT may not use (12 atoms): 15 s on 4 vCPUs (AMD EPYC).", "r²SCAN single point, 7 runs (12 atoms, spin-polarised): from 46 s (36 k-points, light settings) to 85 s (48 k-points) on 4 vCPUs (Intel Xeon), summing to 6.3 min.", "r²SCAN single point, 7 runs (24 atoms, spin-polarised, light settings): from 14 s (18 k-points) to 28 s (16 k-points) on 16 vCPUs (Intel Xeon), summing to 2.2 min.", "r²SCAN relaxation, unconverged, 2 runs (spin-polarised, 30 steps): 7.6 min (24 atoms, 3×3×3 k-mesh) and 8.4 min (12 atoms, 48 k-points) on 16 vCPUs (Intel Xeon).", "r²SCAN relaxation, 4 runs (spin-polarised, 2 steps): from 31 s (12 atoms, 48 k-points) to 2.4 min (24 atoms, 90 k-points) on 16 vCPUs (Intel Xeon), summing to 5.1 min.", "r²SCAN single point with band energies, 2 runs (12 atoms, 180 k-points, spin-polarised): 49 s (bands at 155 k-points) and 84 s (bands at 38 k-points) on 16 vCPUs (Intel Xeon).", "r²SCAN single point with band energies (12 atoms, 32 k-points, bands at 20 k-points, spin-polarised): 76 s on 4 vCPUs (Intel Xeon).", "r²SCAN+SOC single point with band energies, 2 runs (12 atoms, 32 k-points): 94 s (bands at 20 k-points) and 7.2 min (with a search for the band edges over many further k-points) on 16 vCPUs (Intel Xeon).", "Together these used 9.7 vCPU-hours."]}}